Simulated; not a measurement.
{"formula": "La3Ni2Au4", "space_group": "C2/m", "property": "Bader charges", "method": {"name": "r²SCAN, with Bader's analysis of the density", "program": "our DFT code", "known_error": "In our tests on over 100 crystals, our DFT code's and VASP's mean charges of an element differed by 0.01 e in the median, and by about 0.3 e at most, in perchlorates, where our DFT code's match a calculation with all the electrons."}, "notes": ["Sites are numbered by element in the order of the structure's list, and are given only where an element's atoms differ by 0.05 e or more.", "A Bader charge is not an oxidation state: in a salt it's usually smaller, and in an alloy it also counts how the atoms share the space.", "Our own script averages the atoms' charges, and gives any maximum of the density on a bond between two like atoms of a non-metal or metalloid to those atoms.", "Electrons between the atoms, as in an electride, count as an atom's unless the density has a maximum there.", "The values leave out spin–orbit coupling."], "values": {"mean_charges_e": {"La": 1.61, "Ni": -0.41, "Au": -1.0}, "charges_of_unlike_sites_e": {"Au1": -1.07, "Au2": -0.94}, "mean_basin_volumes_Å3": {"La": 21.7, "Ni": 17.8, "Au": 26.3}}, "structure": {"cell": {"a": 11.383, "b": 4.301, "c": 9.064, "beta": 111.94}, "sites": [["La", "2a", 0, 0, 0], ["La", "4i", 0.3237, 0, 0.348], ["Ni", "4i", 0.3887, 0, 0.7251], ["Au", "4i", 0.0448, 0, 0.3728], ["Au", "4i", 0.2824, 0, 0.925]], "relaxed_in": "r²SCAN", "starting_structure": "a calculated one from the Alexandria database"}, "ground_state": {"method": "r²SCAN", "program": "our DFT code", "energy_above_hull_meV_per_atom": 60, "magnetic_order": "none"}, "run_times": {"this_property": ["Our DFT code, r²SCAN single point with Bader charges (9 atoms, 480 k-points): 25 s on 16 vCPUs (AMD EPYC)."]}}